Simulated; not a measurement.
{"material": "amorphous SiO₂/largely crystalline HfO₂ with an oxide layer of 50% Hg and 50% Sc", "family": "dipole layers between amorphous silica and largely crystalline hafnia", "design": {"dopant": "Sc", "codopant": "Hg", "share": 50}, "added_cations_1e14_per_cm2": {"Hg": 3.63, "Sc": 3.63}, "method": "Learned potentials made this structure. NEP89 quenched the two films, and PET-MAD relaxed them, and then, with every mass set to 25 u, melted the middle of the stack at 5000 K, held it at 3200 K for 4.5 ps, cooled it to 1400 K in 9 ps and then to 100 K, and relaxed it. r²SCAN at 500 eV (PAW, Γ point, dipole correction) then relaxed it for up to 12 steps, towards 0.12 eV/Å. Atoms tagged 0 stayed where the potentials put them, and those tagged 2 moved as one body. The undoped stacks' and crystalline oxides' values were calculated beforehand in the DFT code, with the same PAW files. A threshold shift is the vacuum step of a blank, which is the same stack with a layer of HfO₂, less this stack's.", "check_against_measurements": "This method missed its check: for six elements, differences between mean shifts were 0.32 V off, where 0.25 was allowed and predicting no change gives 0.44. That supports a large change's direction, and not its size. The other quantities are unchecked. No measured shift was compared for Hg. Measured with Sc alone, in other stacks: −0.05 V for a whole film of its oxide, with fixed charge taken out (Adachi et al., ECS Transactions 11(4), 157, 2007).", "limits": "There is no silicon channel, gate metal or fixed charge, and the layer was put at the interface by hand. The potentials have no explicit long-range electrostatics. PET-MAD's energies favour large dipoles more than r²SCAN's do, so it probably exaggerates differences between layers. The slab's free faces can set its gap. The melt's height is fixed by an assumed volume for each oxide, which the added thickness mostly repeats.", "note": "This is one small glass. Its step scatters from glass to glass by 0.6 to 1.2 V, depending on the layer, so only the mean of many is a prediction. A state's shares are as the DFT code divides it among the atoms, and another division would give other shares.", "zero_of_the_shifts": "The blank only adds HfO₂ to HfO₂, which should shift nothing, yet its vacuum step lies 0.26 ± 0.05 V from that of the stack with no layer, for an unknown cause. So the zero of these shifts is unsure by about that much, and those from the blank were mostly more negative than the measured ones.", "r2SCAN": {"vacuum_step_hafnia_less_silica_eV": -1.331, "slab_gap_eV": 3.26, "highest_filled_state_shares": {"Si": 0.0, "O": 0.95, "Hf": 0.04, "Hg": 0.0, "Sc": 0.0}, "lowest_empty_state_shares": {"Si": 0.03, "O": 0.52, "Hf": 0.04, "Hg": 0.39, "Sc": 0.03}, "threshold_shift_V": -0.362, "largest_force_left_eV_per_angstrom": 0.115, "dopants": {"Hg": {"effective_coordination_number": 2.06, "oxygen_bond_angstrom": 2.039, "share_of_its_oxygens_on_Si": 0.62, "share_of_its_oxygens_on_Hf": 0.25}, "Sc": {"effective_coordination_number": 4.54, "oxygen_bond_angstrom": 2.05, "share_of_its_oxygens_on_Si": 0.65, "share_of_its_oxygens_on_Hf": 0.41}}, "Si_O_Si_bridges": 39, "oxygens_on_one_Si": 18, "O_O_bonds": 0}, "structure_from_the_learned_potentials": {"cell_angstrom": [10.5, 10.5, 29.0], "elements": "Si O O O O O Si O O O O O Si Si O Si O O O Si O O O Si O Si Si Si O O Si Si O Si Si Si O O O Si Si O Si O O Si O O O O O Si O Si O O O O Si O Si O Si O O O O O O O O O O O O O O O Hf Hf O O O O O Hf Hf Hf Hf O O O O O O O Hf O Hf Hf O Hf O Hf Hf O O O O O Hf O O O O O O Hf O O O Hf O O Hf Hf O Hf O O Hf O Hf Hf O Hf O O O O O O Hf Hf O O Hg O Hg O O O O Sc Sc O Hg O O Hg Sc Sc", "tags": "110111110011111110000100100001110110001000001000001010101010001011100111111222121221212111212211212222212221112112122112121111122212212211122211111111111111111111", "positions_angstrom": [[10.146, 2.636, 11.567], [2.848, 5.312, 12.5], [5.498, 1.942, 7.84], [6.982, 9.751, 14.895], [5.064, 2.442, 12.34], [3.273, 7.06, 10.57], [2.27, 6.426, 9.472], [9.579, 0.074, 15.144], [8.62, 5.064, 6.74], [3.021, 6.167, 8.046], [2.822, 2.842, 11.301], [6.639, 4.195, 11.315], [3.307, 6.946, 12.219], [6.309, 3.378, 12.712], [10.282, 10.376, 17.618], [5.973, 4.729, 15.361], [4.898, 5.816, 15.886], [2.45, 4.68, 5.837], [6.457, 4.384, 8.069], [3.416, 8.642, 6.301], [3.221, 0.674, 7.48], [8.104, 5.684, 9.414], [1.993, 8.897, 7.097], [6.089, 3.212, 7.018], [9.803, 1.521, 12.621], [8.752, 9.887, 7.362], [2.376, 6.126, 6.531], [6.188, 8.374, 7.852], [5.011, 3.895, 6.014], [4.2, 1.437, 9.885], [2.086, 4.242, 11.499], [3.946, 1.699, 11.48], [9.232, 0.253, 6.062], [8.02, 4.908, 10.85], [10.126, 3.861, 16.533], [0.744, 7.982, 7.624], [3.233, 3.182, 7.832], [9.786, 8.64, 7.534], [1.048, 7.467, 9.15], [7.53, 5.58, 7.856], [8.826, 3.444, 6.641], [0.48, 1.343, 7.68], [0.002, 1.269, 6.12], [3.533, 9.895, 5.271], [1.752, 5.016, 10.113], [3.462, 3.5, 6.233], [7.404, 2.807, 6.17], [4.726, 8.61, 7.234], [8.807, 0.345, 8.681], [3.287, 2.171, 5.326], [6.467, 4.354, 18.576], [3.953, 1.818, 8.382], [0.794, 8.519, 16.159], [2.821, 0.724, 5.874], [0.756, 3.683, 12.25], [9.991, 2.781, 5.713], [6.019, 4.623, 13.745], [9.069, 2.975, 8.183], [3.653, 6.749, 16.304], [6.768, 6.92, 7.434], [9.789, 1.638, 8.74], [0.836, 6.633, 6.693], [10.475, 0.836, 16.269], [7.237, 9.408, 7.188], [3.808, 0.169, 11.989], [0.025, 1.894, 10.154], [9.064, 3.716, 11.038], [3.229, 7.18, 5.62], [1.272, 0.677, 5.359], [7.424, 5.306, 15.85], [7.374, 2.409, 13.432], [6.164, 8.473, 9.471], [8.664, 5.564, 20.0], [8.704, 1.951, 19.965], [0.92, 3.044, 19.043], [9.961, 5.416, 23.68], [1.904, 5.422, 23.72], [7.472, 3.674, 21.912], [3.446, 1.971, 16.358], [0.756, 0.166, 23.3], [7.172, 7.897, 16.721], [9.998, 3.666, 21.723], [1.905, 8.915, 23.72], [5.578, 3.267, 15.957], [4.705, 5.428, 23.661], [7.748, 0.209, 19.33], [3.336, 8.92, 22.185], [9.711, 3.741, 19.627], [2.12, 4.536, 18.579], [5.928, 9.696, 18.733], [4.707, 1.927, 23.663], [3.645, 8.877, 20.061], [9.998, 7.168, 21.723], [4.746, 7.172, 21.703], [1.18, 4.368, 16.726], [6.058, 1.583, 19.483], [8.589, 5.424, 22.208], [6.096, 6.931, 18.915], [8.588, 1.924, 22.207], [0.756, 7.168, 23.302], [7.474, 7.176, 21.912], [5.996, 0.176, 23.295], [4.705, 8.925, 23.659], [8.996, 8.758, 16.284], [0.757, 3.667, 23.302], [2.218, 0.168, 21.902], [4.745, 3.671, 21.707], [1.587, 0.882, 16.129], [9.28, 7.254, 17.782], [2.463, 6.426, 15.256], [5.998, 3.675, 23.294], [9.166, 4.42, 17.708], [3.175, 0.272, 18.028], [7.145, 5.425, 23.724], [3.572, 1.988, 20.163], [2.22, 3.671, 21.905], [9.961, 8.924, 23.679], [5.834, 9.462, 16.694], [7.761, 0.116, 17.286], [1.907, 1.917, 23.719], [9.248, 7.696, 14.639], [5.998, 7.175, 23.292], [4.901, 0.656, 16.065], [1.108, 8.441, 19.164], [4.343, 7.068, 19.539], [7.54, 5.994, 17.879], [3.191, 6.413, 17.849], [3.337, 1.92, 22.188], [7.148, 1.927, 23.729], [7.47, 0.177, 21.913], [5.078, 3.387, 19.543], [7.145, 8.927, 23.725], [3.336, 5.423, 22.187], [4.394, 0.245, 19.601], [2.217, 7.171, 21.9], [8.588, 8.926, 22.206], [8.629, 9.02, 20.019], [0.708, 5.584, 19.53], [3.654, 5.186, 20.021], [4.744, 0.174, 21.706], [9.965, 1.917, 23.676], [9.996, 0.164, 21.72], [10.092, 7.29, 19.618], [1.624, 9.52, 17.65], [4.856, 7.194, 12.621], [2.309, 7.993, 12.881], [8.044, 8.061, 11.696], [9.823, 2.266, 16.612], [4.936, 9.52, 10.688], [8.393, 6.05, 12.0], [0.402, 6.02, 13.602], [3.715, 3.29, 17.939], [2.853, 3.116, 14.898], [1.618, 4.615, 14.552], [9.02, 5.801, 14.049], [7.572, 9.951, 12.011], [7.06, 1.954, 16.449], [4.132, 8.311, 16.424], [9.915, 4.245, 14.996], [5.79, 8.571, 13.739], [1.029, 7.701, 14.331], [8.279, 0.63, 13.452]]}, "structure_after_r2SCAN": {"cell_angstrom": [10.5, 10.5, 29.0], "elements": "Si O O O O O Si O O O O O Si Si O Si O O O Si O O O Si O Si Si Si O O Si Si O Si Si Si O O O Si Si O Si O O Si O O O O O Si O Si O O O O Si O Si O Si O O O O O O O O O O O O O O O Hf Hf O O O O O Hf Hf Hf Hf O O O O O O O Hf O Hf Hf O Hf O Hf Hf O O O O O Hf O O O O O O Hf O O O Hf O O Hf Hf O Hf O O Hf O Hf Hf O Hf O O O O O O Hf Hf O O Hg O Hg O O O O Sc Sc O Hg O O Hg Sc Sc", "tags": "110111110011111110000100100001110110001000001000001010101010001011100111111222121221212111212211212222212221112112122112121111122212212211122211111111111111111111", "positions_angstrom": [[9.957, 2.704, 11.567], [2.582, 5.384, 12.506], [5.498, 1.942, 7.84], [6.589, 9.978, 14.852], [4.913, 2.475, 12.356], [3.186, 7.043, 10.564], [2.22, 6.39, 9.455], [9.138, 0.229, 15.052], [8.62, 5.064, 6.74], [3.021, 6.167, 8.046], [2.644, 2.827, 11.37], [6.438, 4.258, 11.234], [3.035, 7.007, 12.209], [6.083, 3.525, 12.669], [9.843, 10.503, 17.485], [5.543, 4.932, 15.246], [4.448, 6.02, 15.731], [2.45, 4.68, 5.837], [6.457, 4.384, 8.069], [3.416, 8.642, 6.301], [3.221, 0.674, 7.48], [8.068, 5.727, 9.403], [1.993, 8.897, 7.097], [6.089, 3.212, 7.018], [9.553, 1.576, 12.586], [8.752, 9.887, 7.362], [2.376, 6.126, 6.531], [6.188, 8.374, 7.852], [5.011, 3.895, 6.014], [4.143, 1.522, 9.904], [1.927, 4.25, 11.507], [3.811, 1.724, 11.486], [9.232, 0.253, 6.062], [7.841, 4.981, 10.832], [9.634, 4.008, 16.433], [0.744, 7.982, 7.624], [3.233, 3.182, 7.832], [9.786, 8.64, 7.534], [1.012, 7.445, 9.14], [7.53, 5.58, 7.856], [8.826, 3.444, 6.641], [0.48, 1.343, 7.68], [0.002, 1.269, 6.12], [3.533, 9.895, 5.271], [1.684, 4.975, 10.072], [3.462, 3.5, 6.233], [7.404, 2.807, 6.17], [4.726, 8.61, 7.234], [8.807, 0.345, 8.681], [3.287, 2.171, 5.326], [5.927, 4.569, 18.471], [3.953, 1.818, 8.382], [0.36, 8.666, 16.002], [2.821, 0.724, 5.874], [0.57, 3.744, 12.253], [9.991, 2.781, 5.713], [5.678, 4.792, 13.629], [9.069, 2.975, 8.183], [3.186, 6.921, 16.181], [6.768, 6.92, 7.434], [9.789, 1.638, 8.74], [0.836, 6.633, 6.693], [10.034, 0.995, 16.17], [7.237, 9.408, 7.188], [3.691, 0.176, 11.948], [-0.066, 1.966, 10.179], [8.892, 3.804, 11.06], [3.229, 7.18, 5.62], [1.272, 0.677, 5.359], [6.969, 5.536, 15.758], [7.189, 2.653, 13.438], [6.109, 8.491, 9.468], [8.099, 5.786, 19.852], [8.145, 2.169, 19.855], [0.376, 3.218, 18.93], [9.385, 5.627, 23.557], [1.328, 5.633, 23.596], [6.896, 3.885, 21.788], [2.961, 2.132, 16.248], [0.18, 0.377, 23.177], [6.678, 8.111, 16.63], [9.422, 3.876, 21.6], [1.329, 9.126, 23.596], [5.139, 3.477, 15.839], [4.13, 5.639, 23.538], [7.209, 0.42, 19.249], [2.76, 9.132, 22.062], [9.179, 3.945, 19.505], [1.585, 4.705, 18.474], [5.402, 9.92, 18.645], [4.131, 2.138, 23.54], [3.093, 9.092, 19.928], [9.422, 7.379, 21.6], [4.171, 7.384, 21.58], [0.678, 4.545, 16.624], [5.498, 1.808, 19.383], [8.013, 5.634, 22.084], [5.531, 7.155, 18.793], [8.012, 2.135, 22.084], [0.18, 7.379, 23.179], [6.898, 7.386, 21.789], [5.421, 0.387, 23.172], [4.13, 9.136, 23.536], [8.516, 8.929, 16.161], [0.182, 3.878, 23.179], [1.642, 0.379, 21.778], [4.17, 3.882, 21.584], [1.132, 1.053, 15.98], [8.785, 7.426, 17.656], [2.007, 6.58, 15.134], [5.422, 3.886, 23.171], [8.644, 4.574, 17.58], [2.669, 0.466, 17.893], [6.57, 5.636, 23.601], [3.004, 2.206, 20.039], [1.644, 3.882, 21.782], [9.385, 9.135, 23.556], [5.351, 9.667, 16.626], [7.284, 0.348, 17.231], [1.332, 2.128, 23.596], [8.778, 7.867, 14.529], [5.422, 7.386, 23.169], [4.429, 0.84, 15.948], [0.615, 8.566, 19.011], [3.78, 7.274, 19.414], [7.014, 6.196, 17.808], [2.69, 6.568, 17.71], [2.762, 2.131, 22.064], [6.573, 2.138, 23.606], [6.894, 0.388, 21.79], [4.534, 3.601, 19.431], [6.57, 9.138, 23.602], [2.76, 5.634, 22.064], [3.842, 0.468, 19.489], [1.642, 7.382, 21.777], [8.012, 9.137, 22.083], [8.094, 9.212, 19.901], [0.156, 5.752, 19.422], [3.096, 5.389, 19.906], [4.169, 0.385, 21.583], [9.39, 2.128, 23.553], [9.42, 0.375, 21.597], [9.563, 7.485, 19.495], [1.177, 9.633, 17.506], [4.539, 7.298, 12.716], [1.948, 8.045, 12.73], [7.766, 8.184, 11.695], [9.371, 2.411, 16.526], [4.836, 9.554, 10.639], [8.066, 6.168, 11.96], [-0.051, 6.166, 13.511], [3.197, 3.48, 17.816], [2.4, 3.284, 14.796], [1.146, 4.758, 14.457], [8.565, 5.949, 14.01], [7.269, 10.07, 11.965], [6.578, 2.154, 16.381], [3.632, 8.495, 16.344], [9.44, 4.37, 14.889], [5.456, 8.724, 13.742], [0.618, 7.849, 14.175], [7.944, 0.799, 13.395]]}, "run_times": ["melt and quench of 2 cells with the learned potential PET-MAD, 64 runs (162 atoms): 2,800 to 8,957 s each on 4 vCPUs (AMD EPYC, Intel Xeon).", "r²SCAN relaxation, 122 runs (162 atoms): 133 to 1,452 s each on 16 vCPUs (AMD EPYC, Intel Xeon).", "HSE06 single point, 2 runs (162 atoms): 422 to 810 s each on 16 vCPUs (AMD EPYC, Intel Xeon)."]}